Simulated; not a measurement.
{"formula": "MnPd14Te", "space_group": "Amm2", "property": "magnetic ground state among collinear orders", "method": {"name": "r²SCAN", "program": "dft", "known_error": "On metals of V to Ni other than oxides and halides in our tests, it told rightly whether a magnet has a net moment or is an antiferromagnet in 82 of 96, made strong magnets' net moments 14% too large on average, and gave moments to 13 of 22 that have no magnetic order. Its competing phases and elements may have used any of our builds. Put on one zero, their energies agreed within 0.13 meV per atom in nine of ten, but about one magnetic run in fifty ended in another state."}, "notes": ["The moments are spins alone, and a site's is that within a sphere whose radius is about 0.4 of its atom's shortest bond.", "A label such as Pd1 counts that element's sites, in the structure's order.", "The values with spin–orbit coupling rest on a further run, with no atom moved and the spins started along c. All the others leave it out.", "Moments that are too large can reverse the polarisation's sign, as they do in iron.", "In our tests r²SCAN made most magnetic metals' net moments too large, a few by over half. A weak moment can be several times too large, and even a large one may not be real."], "caution": "Some of these results are doubtful; see the notes after them.", "structure": {"cell": {"a": 9.055, "b": 5.734, "c": 9.456}, "sites": [["Mn", "2a", 0, 0, 0], ["Pd", "2b", 0.5, 0, 0.1392], ["Pd", "2b", 0.5, 0, 0.642], ["Pd", "4c", 0.2503, 0, 0.8226], ["Pd", "4c", 0.2559, 0, 0.3185], ["Pd", "4d", 0, 0.2477, 0.2567], ["Pd", "4e", 0.5, 0.25, 0.3917], ["Pd", "8f", 0.2449, 0.2491, 0.0701], ["Te", "2a", 0, 0, 0.5044]], "relaxed_in": "r²SCAN", "starting_structure": "a calculated one from the Alexandria database"}, "values": {"magnetic_order": "ferrimagnetic", "kind_of_order_is_decided_in_this_method": true, "net_moment_μB_per_formula_unit": 1.7, "magnetisation_T": 0.081, "site_moments_μB": {"Mn": [4.17, -4.17], "Pd1": 0.16, "Pd2": 0.23, "Pd3": [0.14, 0.11], "Pd4": 0.15, "Pd5": [0.06, 0.0], "Pd6": 0.22, "Pd7": [0.13, 0.04]}, "spin_polarisation_at_fermi_level_percent": -23, "with_spin_orbit": {"sizes_of_spin_moments_μB": {"Mn": 4.17, "Pd": {"from": 0.0, "to": 0.19}}, "net_spin_moment_μB_per_formula_unit": 1.4}, "without_it_on_the_same_k_points": {"sizes_of_spin_moments_μB": {"Mn": 4.18, "Pd": {"from": 0.01, "to": 0.23}}, "net_spin_moment_μB_per_formula_unit": 1.73}, "list_of_orders": [{"order": "the ground state's order (spins opposed in all of the Mn–Mn pairs at 5.53 Å, none at 5.73 Å and all at 9.06 Å)", "energy_meV_per_magnetic_atom": -15.0}, {"order": "spins opposed in all of the Mn–Mn pairs at 5.53 Å, none at 5.73 Å and none at 9.06 Å", "energy_meV_per_magnetic_atom": -8.8}, {"order": "parallel spins", "energy_meV_per_magnetic_atom": 0}, {"order": "spins opposed in half of the Mn–Mn pairs at 5.53 Å, all at 5.73 Å and all at 9.06 Å", "energy_meV_per_magnetic_atom": 0.2}]}, "ground_state": {"method": "r²SCAN", "program": "dft", "energy_above_hull_meV_per_atom": 55}, "notes_on_the_results": {"notes": ["By their coarse meshes of k-points, the list's energies can be several meV off.", "The polarisation is averaged over about 0.1 eV, and is negative since it favours the minority spin.", "Spins are opposed in all of the Mn–Mn pairs at 5.53 Å and in none at 5.73 Å. The pairs that Te bridges at over 140° are Mn–Te–Mn at 5.73 Å (178°), all parallel.", "This is the lowest state found from six collinear starts. The list's distances and energies, per Mn, are from rougher runs with fewer k-points, on the structure relaxed from parallel spins. With the full k-points, and relaxed only where that promised a gain, this state lies 23 meV per Mn below parallel spins. Relaxing this order promised next to no gain, so its structure is the one to which the parallel start relaxed. The list leaves out further states, from +5.5 up."]}}